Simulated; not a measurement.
{"formula": "SrBi2O4", "space_group": "R-3m", "property": "relaxed structure and formation energy", "method": {"name": "r²SCAN+rVV10", "program": "dft", "known_error": "On layered crystals in our tests, it missed measured formation enthalpies by 0.08 eV per atom and volumes by 1.9% on average. Its competing phases and elements may have used any of our builds. Put on one zero, their energies agreed within 0.13 meV per atom in nine of ten, but about one magnetic run in fifty ended in another state."}, "notes": ["A learned potential took the relaxation's first steps, and DFT finished it. No distortion of lower symmetry was looked for, except any that an order of spins or orbitals brings, so the crystal may be unstable against one.", "The values with spin–orbit coupling rest on a further run, with no atom moved. All the others leave it out. In our tests on four compounds of Pb, formation energies lay 0.12 eV per atom below measured enthalpies on average without the coupling, and 0.03 below with it.", "The hull is built from a list of measured and predicted phases of these elements, in the same method. Most of those were relaxed by a learned potential and then loosely by DFT, which in a few left the potential's cell as it was.", "Without spin–orbit coupling, which lowers free atoms of Tl, Pb, Bi and Po, the cohesive energy is too high.", "A label such as O1 counts that element's sites, in the structure's order.", "The formation energy is relative to fcc Sr (ferromagnetic in r²SCAN+rVV10, unlike the real metal; the moments lower that metal by about 8 meV per Sr atom), rhombohedral Bi and O₂ molecules.", "Without spin–orbit coupling, a wide gap in r²SCAN+rVV10 of an oxide of Bi is typically within about 10% of the measured edge of absorption."], "caution": "Some of these results are doubtful; see the notes after them.", "values": {"formation_energy_eV_per_atom": -1.832, "energy_above_hull_meV_per_atom": 72, "cohesive_energy_eV_per_atom": 4.47, "band_gap_eV": 2.57, "gap_is_direct": false, "least_direct_gap_eV": 2.84, "density_g_per_cm3": 7.08, "volume_Å3_per_atom": 19.09, "magnetic_order": "none", "formation_energy_with_spin_orbit_eV_per_atom": -1.727, "band_gap_with_spin_orbit_eV": 2.5, "least_direct_gap_with_spin_orbit_eV": 2.84, "dimensions_of_bonding": 2, "is_polar": false, "nearest_neighbours_Å": {"Bi–O": 2.01, "Sr–O": 2.54}, "neighbours": {"Sr": "8 O (6 at 2.54 and 2 at 3.06 Å)", "Bi": "4 O (1 at 2.01 and 3 at 2.29 Å) [BiO₄, with angles of 89 and 120°]", "O1": "3 Bi at 2.29 Å and 1 Sr at 3.06 Å", "O2": "1 Bi at 2.01 Å and 3 Sr at 2.54 Å"}, "shortest_distances_of_other_pairs_Å": {"Sr–Bi": 3.87, "Sr–Sr": 3.97, "Bi–Bi": 3.97}, "lowest_mixture_of_other_formulas": [{"formula": "Sr2Bi2O5", "space_group": "Pnma", "share_of_atoms": 0.643, "formation_energy_eV_per_atom": -2.176, "structure_is_from": "the Materials Project"}, {"formula": "Bi2O3", "space_group": "P2_1/c", "share_of_atoms": 0.357, "formation_energy_eV_per_atom": -1.346, "structure_is_from": "the Materials Project"}], "energy_above_that_mixture_meV_per_atom": 48}, "measured": ["Measured on SrBi2O4 (C2/m): density 7.392 g/cm³ (from XRD lattice parameters)."], "structure": {"cell": {"a": 3.966, "c": 29.43}, "sites": [["Sr", "3a", 0, 0, 0], ["Bi", "6c", 0, 0, 0.2275], ["O", "6c", 0, 0, 0.1041], ["O", "6c", 0, 0, 0.2957]], "relaxed_in": "r²SCAN+rVV10", "before_relaxation": {"source": "a calculated one from the Alexandria database", "space_group": "R-3m", "cell": {"a": 4.013, "c": 30.744}, "sites": [["Sr", "3a", 0, 0, 0], ["Bi", "6c", 0, 0, 0.2292], ["O", "6c", 0, 0, 0.1064], ["O", "6c", 0, 0, 0.2961]]}}, "notes_on_the_results": {"notes": ["In a separate calculation of its elastic constants at 0 K, a strain lowered the structure's energy, so it came out mechanically unstable. These values are for it undistorted.", "Through its 8 O, Sr shares edges with 6 Sr and 6 Bi. Through its 4 O, Bi shares edges with 3 Sr, and corners with 6 Bi (Bi–O–Bi 120°).", "The strongest bonds, judged by their lengths, form layers, and the shortest contact between those is Bi–O at 3.63 Å.", "The crystal lies 72 meV per atom above another structure of this formula, one from the Materials Project in space group C2/m. That structure has a formation energy of −1.904 eV per atom and 17.8 Å³ per atom, and is listed with 14 atoms in its primitive cell. On its own mesh of k-points, that structure's gap is 3.1 eV in r²SCAN+rVV10. The Materials Project or the COD lists a sample in that space group.", "No moments survive from a start with parallel spins.", "The band gap is indirect, from a point near k = (0.33, 0.33, 0) to the zone-boundary point k = (0.5, 0, 0.5). The least direct gap lies at the zone-boundary point k = (0.5, 0, 0.5). Here k is in the reciprocal axes of the conventional cell."]}, "run_times": {"relaxation_and_ground_state": ["The learned potential PET-MAD, first guess at the structure, which DFT may not use (7 atoms): 12 s on 4 vCPUs (AMD EPYC).", "r²SCAN+rVV10 single point, 2 runs (7 atoms): 7 s (64 k-points) and 9 s (100 k-points, spin-polarised) on 4 vCPUs (AMD EPYC).", "r²SCAN+rVV10 relaxation (7 atoms, 100 k-points, 7 steps): 9 s on 4 vCPUs (AMD EPYC).", "r²SCAN+rVV10 relaxation (7 atoms, 392 k-points, 2 steps): 7 s on 16 vCPUs (AMD EPYC).", "r²SCAN+rVV10 single point with band energies, 2 runs (7 atoms, 100 k-points): 9 s (bands at 25 k-points) and 10 s (bands at 60 k-points) on 4 vCPUs (AMD EPYC).", "r²SCAN+rVV10+SOC single point with band energies (7 atoms, 64 k-points, bands at 11 k-points): 13 s on 4 vCPUs (AMD EPYC).", "Together these used 6.5 vCPU-minutes."]}}